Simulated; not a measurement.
{"material": "amorphous Y₅₁Si₃₂Zr₁₇ oxide", "family": "amorphous high-κ oxides", "design": {"base": "Y", "second": "Si", "second_percent": 32, "third": "Zr", "third_percent": 17, "fourth": null, "fourth_percent": 0, "nitrogen": 0}, "nominal_atomic_percent": {"O": 63.57, "Si": 11.66, "Y": 18.58, "Zr": 6.19}, "method": "One cell of this glass, which learned potentials quenched from the melt and DFT then relaxed. One cell's values scatter about the glass's. Springs kept the hot anions from pairing. So fast a quench leaves more disorder than a real glass has, and the composition may really crystallise or unmix. VASP then calculated the cells in r²SCAN+rVV10 at one k-point, without spin. A cell counts as relaxed if no force is over 0.15 eV/Å. A learned potential proposes how the ions follow a strain or a field, and directions in which it slides are pinned. That can leave one cell's modulus a fifth too high. The moduli are Voigt's averages, an upper bound. Neighbours are counted within 1.32 times the cation's usual distance to its three nearest anions, and their means are over the cations. The mean bond length averages each kind of bond's median. The formation energy is from the elements' crystals and molecules, whose runs had their own cutoff and k-meshes, with no correction. The electrons' responses are plain r²SCAN's. The spectrum is of independent electrons on a finer mesh, with the empty bands raised by HSE06's shift. Tauc's line is fitted where α is 30,000 to 200,000 per cm, and no gap is given where it ends well below the cells' lowest transitions. The index is at 633 nm, from ε∞ in a finite field, with that spectrum's dispersion.", "check_against_measurements": {"summary": "Against measurements on dense films and bulk glasses of oxides and oxynitrides, this method's mean error, and its root-mean-square error in a change, were: density 1% low and 5% (45 cases); Young's modulus 18% low and 21% (29 cases); index 1% high and 3% (34 cases); dielectric constant κ 3% low and 37% (76 cases); Tauc gap 13% low and 23% (31 cases, and 1 with no value). Over amorphous materials of all sorts, they were 1% high and 2% for 50 bond lengths, and 1% high and 13% for 53 coordination numbers. No formation energy or thermal conductivity was compared.", "properties": {"density": {"bar": "met", "least_change_taken_as_resolved": "12%"}, "Young's modulus": {"bar": "missed, with an error in a change of 21% (23% among films), against a bar of 11% and 64% for predicting no change", "least_change_taken_as_resolved": "26%"}, "refractive index": {"bar": "missed, with an error in a change of 4.1% among films, against a bar of 3.5% and 19% for predicting no change", "least_change_taken_as_resolved": "7%"}, "dielectric constant κ": {"bar": "missed, with an error in a change of 37% (45% among films), against a bar of 15% and 90% for predicting no change", "least_change_taken_as_resolved": "57%"}, "Tauc gap": {"bar": "missed, with an error in a change of 23%, against a bar of 9% and 39% for predicting no change", "least_change_taken_as_resolved": "26%"}, "mean bond length": {"bar": "missed, with an error in a change of 2.7% among films, against a bar of 2% and 22% for predicting no change", "least_change_taken_as_resolved": "4%"}, "mean coordination number": {"bar": "missed, with an error in a change of 13% (15% among films), against a bar of 10% and 69% for predicting no change", "least_change_taken_as_resolved": "17%"}}}, "atoms_in_the_cell": {"O": 63, "Si": 12, "Y": 18, "Zr": 6}, "density_g_per_cm3": 4.349, "youngs_modulus_gpa": 105.683, "mean_coordination": 5.722, "mean_bond_length_angstrom": 2.122, "formation_energy_ev_per_atom": -3.544, "static_dielectric_constant": 12.842, "refractive_index": 1.851, "tauc_gap_ev": 5.77, "bulk_modulus_gpa": 88.193, "shear_modulus_gpa": 40.638, "electronic_dielectric_constant": 3.347, "hse06_gap_between_levels_at_gamma_ev": 5.586, "failures": [], "structure_from_the_learned_potential": {"cubic_cell_side_angstrom": 11.032, "positions_angstrom": {"O": [[1.85, 10.879, 6.728], [7.845, 5.929, 6.312], [9.469, 0.906, 7.176], [10.875, 8.112, 9.395], [8.757, 3.565, 6.86], [6.643, 4.79, 10.258], [0.892, 10.28, 3.515], [7.847, 2.946, 1.133], [1.778, 3.852, 5.972], [1.824, 2.746, 0.083], [0.242, 2.077, 5.088], [7.038, 8.447, 5.95], [0.538, 6.651, 0.494], [9.801, 8.555, 0.608], [4.969, 2.924, 2.729], [3.869, 0.629, 0.621], [2.587, 7.939, 9.104], [10.677, 4.831, 4.901], [4.026, 4.89, 4.005], [9.531, 4.62, 2.123], [0.755, 10.473, 0.688], [3.057, 5.811, 7.237], [3.556, 10.774, 9.094], [1.358, 0.927, 9.27], [7.566, 7.456, 1.586], [8.448, 10.647, 4.53], [9.126, 6.205, 10.408], [8.059, 2.473, 9.005], [4.875, 8.226, 10.354], [10.221, 6.241, 7.686], [3.158, 8.84, 1.341], [9.154, 8.841, 7.597], [8.82, 2.556, 3.647], [6.7, 9.221, 3.282], [9.673, 0.031, 10.39], [1.235, 3.845, 3.248], [6.367, 0.818, 3.032], [5.228, 6.651, 6.11], [6.46, 1.275, 7.236], [6.786, 4.969, 3.151], [2.71, 1.416, 2.855], [0.636, 8.24, 6.886], [4.445, 3.467, 0.066], [6.331, 10.348, 0.622], [5.992, 3.629, 5.137], [5.16, 5.928, 0.952], [2.545, 5.805, 2.048], [10.615, 2.844, 8.529], [3.715, 8.902, 6.632], [10.35, 2.042, 1.685], [5.838, 10.762, 5.211], [4.41, 7.364, 3.27], [6.466, 6.883, 8.25], [5.943, 3.744, 8.022], [9.401, 10.463, 2.003], [5.64, 1.509, 9.698], [9.98, 7.447, 3.437], [3.308, 2.408, 8.061], [3.85, 1.817, 5.6], [4.04, 5.689, 9.671], [2.024, 6.785, 4.412], [3.601, 10.17, 3.863], [6.039, 9.933, 8.19]], "Si": [[5.075, 4.939, 10.667], [9.133, 3.018, 2.122], [5.515, 4.156, 3.699], [6.473, 2.285, 8.479], [9.231, 2.353, 7.802], [6.741, 7.026, 6.643], [3.268, 6.259, 3.45], [0.715, 3.575, 4.741], [6.931, 10.69, 3.979], [10.337, 7.845, 7.823], [10.173, 10.192, 0.575], [10.312, 7.258, 10.699]], "Y": [[4.225, 3.92, 6.595], [4.42, 0.177, 7.088], [1.254, 1.884, 7.189], [5.076, 8.574, 4.943], [10.899, 1.86, 10.519], [1.06, 5.954, 6.443], [8.299, 4.338, 4.911], [2.875, 3.388, 1.85], [6.073, 1.588, 0.925], [7.839, 10.39, 6.944], [0.257, 5.874, 2.711], [1.573, 9.803, 8.674], [7.621, 5.372, 1.073], [5.514, 8.244, 1.47], [8.012, 5.171, 8.479], [2.824, 7.083, 0.059], [10.246, 0.75, 3.653], [1.833, 9.327, 5.236]], "Zr": [[3.213, 1.745, 9.99], [8.711, 8.611, 2.642], [2.363, 10.53, 2.01], [4.201, 7.191, 8.104], [5.291, 10.119, 9.981], [4.383, 1.101, 3.918]]}}, "structure_relaxed_by_dft": {"cubic_cell_side_angstrom": 11.007, "positions_angstrom": {"O": [[1.846, 10.847, 6.737], [7.839, 5.924, 6.288], [9.452, 0.89, 7.139], [10.844, 8.083, 9.38], [8.712, 3.544, 6.821], [6.63, 4.771, 10.231], [0.9, 10.262, 3.507], [7.852, 2.93, 1.116], [1.795, 3.861, 5.961], [1.805, 2.75, 0.085], [0.253, 2.077, 5.088], [7.023, 8.438, 5.916], [0.531, 6.622, 0.504], [9.762, 8.521, 0.606], [4.961, 2.931, 2.71], [3.872, 0.611, 0.617], [2.575, 7.951, 9.089], [10.654, 4.824, 4.904], [4.012, 4.88, 4.006], [9.511, 4.61, 2.141], [0.79, 10.36, 0.659], [3.051, 5.829, 7.228], [3.523, 10.755, 9.085], [1.338, 0.953, 9.249], [7.561, 7.424, 1.602], [8.439, 10.611, 4.512], [9.11, 6.159, 10.386], [8.052, 2.453, 8.98], [4.874, 8.181, 10.306], [10.189, 6.215, 7.679], [3.18, 8.807, 1.332], [9.083, 8.8, 7.614], [8.796, 2.538, 3.645], [6.674, 9.212, 3.265], [9.691, 0.032, 10.354], [1.232, 3.843, 3.239], [6.36, 0.835, 3.023], [5.222, 6.636, 6.092], [6.438, 1.263, 7.22], [6.769, 4.97, 3.149], [2.709, 1.42, 2.833], [0.6, 8.24, 6.873], [4.426, 3.446, 0.044], [6.317, 10.315, 0.622], [5.971, 3.602, 5.127], [5.134, 5.901, 0.946], [2.536, 5.797, 2.046], [10.594, 2.863, 8.475], [3.705, 8.891, 6.603], [10.35, 2.03, 1.689], [5.823, 10.748, 5.202], [4.418, 7.338, 3.256], [6.46, 6.886, 8.23], [5.929, 3.734, 8.009], [9.411, 10.441, 1.995], [5.63, 1.493, 9.678], [9.97, 7.445, 3.459], [3.32, 2.403, 8.051], [3.802, 1.813, 5.589], [4.025, 5.671, 9.632], [2.027, 6.79, 4.412], [3.6, 10.152, 3.846], [5.988, 9.89, 8.17]], "Si": [[5.058, 4.918, 10.628], [9.127, 3.003, 2.123], [5.5, 4.152, 3.695], [6.458, 2.273, 8.464], [9.212, 2.342, 7.759], [6.735, 7.019, 6.621], [3.262, 6.251, 3.445], [0.724, 3.575, 4.737], [6.915, 10.677, 3.97], [10.287, 7.823, 7.812], [10.172, 10.15, 0.565], [10.282, 7.228, 10.682]], "Y": [[4.215, 3.935, 6.589], [4.381, 0.174, 7.08], [1.277, 1.887, 7.169], [5.057, 8.559, 4.915], [10.85, 1.907, 10.481], [1.06, 5.953, 6.444], [8.287, 4.336, 4.884], [2.864, 3.396, 1.839], [6.076, 1.578, 0.921], [7.797, 10.364, 6.932], [0.259, 5.87, 2.718], [1.521, 9.799, 8.696], [7.609, 5.352, 1.07], [5.514, 8.199, 1.455], [8.003, 5.156, 8.451], [2.807, 7.061, 0.054], [10.231, 0.745, 3.666], [1.813, 9.302, 5.235]], "Zr": [[3.206, 1.744, 9.975], [8.693, 8.603, 2.654], [2.379, 10.498, 2.004], [4.204, 7.214, 8.092], [5.254, 10.09, 9.97], [4.372, 1.12, 3.91]]}}, "run_times": ["melt and quench on the learned potential PET-MAD-S 1.6 (with VASP's single points, to correct its pressure), 6 runs (96 to 99 atoms): 7,235 to 7,735 s each on 4 vCPUs (AMD EPYC).", "r²SCAN+rVV10 relaxation in VASP, 6 runs (96 to 99 atoms): 354 to 882 s each on 16 vCPUs (AMD EPYC).", "r²SCAN response to a field in VASP, 4 runs (96 to 99 atoms): 2,449 to 5,791 s each on 16 vCPUs (AMD EPYC, Intel Xeon).", "r²SCAN+rVV10 force constants in VASP, 4 runs (96 to 99 atoms): 599 to 999 s each on 16 vCPUs (AMD EPYC).", "r²SCAN+rVV10 elastic constants in VASP, 6 runs (96 to 99 atoms): 844 to 7,795 s each on 16 vCPUs (AMD EPYC, Intel Xeon).", "HSE06 levels in VASP, 4 runs (96 to 99 atoms): 170 to 378 s each on 16 vCPUs (AMD EPYC, Intel Xeon).", "r²SCAN optical spectrum in VASP, 4 runs (96 to 99 atoms): 897 to 1,005 s each on 16 vCPUs (AMD EPYC)."]}